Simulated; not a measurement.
{"formula": "In2MoO6", "space_group": "P4_2/mnm", "property": "point defect", "of": {"defect": "interstitial Mo"}, "method": {"name": "r²SCAN supercell at one k-point, searched from several starting structures in PBEsol, corrected for its size, and set against HSE06's band edges", "program": "VASP 6.6.1, with our DFT code for the band edges and the permittivity, and pydefect 0.10.1 for the correction"}, "notes": ["Charges from +6 to +2 were calculated, in a supercell of 72 atoms whose images lie 9.6 Å apart. There, at one mean-value k-point, away from Γ, VASP relaxed 18 defect structures with PBEsol, and then, with r²SCAN, the best at each charge that the defect held. A relaxation stops, often at its first step in the second functional, once it is predicted to gain under 4 meV more in the first or 8 meV in the second, and that gain is counted. One that runs out of steps may have up to 50 meV left. The size correction (after Kumagai and Oba) uses a static permittivity of 38 to 40 by axis.", "The remaining notes are on the crystal's structure and ground state.", "The gap in r²SCAN is typically 20 to 30% too narrow, by our tests."], "caution": "Some of these results are doubtful; see the notes after them.", "values": {"host_band_gap_eV": 2.32, "stable_charges": [6, 5, 4], "further_charges_may_be_stable": true, "transition_levels": [{"charges": "+6/+5", "above_valence_band_eV": 1.59, "below_conduction_band_eV": 0.72, "kind": "electron localised at the defect"}, {"charges": "+5/+4", "above_valence_band_eV": null, "below_conduction_band_eV": null}], "formation_energy_with_fermi_level_at_valence_band_top_eV": {"+6": -12.19, "+5": -10.6, "+4": null}, "formation_energy_with_fermi_level_in_mid_gap_eV": -5.24, "growth_for_these_energies": {"favours_the_defect": "most", "chemical_potentials_from_elements_at_0_K_eV": {"Mo": -2.0}, "in_equilibrium_with": ["the phases into which the crystal would decompose, in its place", "solid In₂O₃ from the Materials Project", "solid In₂Mo₃O₁₂ from the Materials Project", "solid MoO₂ from the Materials Project"]}, "opposite_growth": {"chemical_potentials_from_elements_at_0_K_eV": {"Mo": -5.2}, "in_equilibrium_with": ["the phases into which the crystal would decompose, in its place", "O₂ gas at 1000 K and 1 bar", "solid In₂O₃ from the Materials Project", "solid In₂Mo₃O₁₂ from the Materials Project"], "adds_to_formation_energy_eV": 3.2}, "unpaired_electrons": {"+6": 0, "+5": 1}, "capture_of_a_carrier": {"charge_before": 5, "captures": "hole", "zero_phonon_line_eV": 1.59, "relaxation_energy_eV": 0.48, "mean_phonon_energy_meV": 76, "huang_rhys_factor": 6.3, "classical_barrier_to_nonradiative_capture_eV": 0.63, "emission_peak_if_radiative_eV": 1.11, "emission_width_at_300_K_eV": 0.48}}, "structure": {"cell": {"a": 4.815, "c": 9.549}, "sites": [["In", "4e", 0, 0, 0.3354], ["Mo", "2a", 0, 0, 0], ["O", "4f", 0.2827, 0.2827, 0], ["O", "8j", 0.3118, 0.3118, 0.3505]], "relaxed_in": "r²SCAN", "starting_structure": "a calculated one from the Alexandria database"}, "ground_state": {"method": "r²SCAN", "program": "our DFT code", "energy_above_hull_meV_per_atom": 79, "magnetic_order": "none"}, "notes_on_the_results": {"notes": ["Aligned by the mean electrostatic potential, HSE06's valence-band top lies 0.74 eV below r²SCAN's, and its conduction-band bottom 0.24 eV above r²SCAN's, whose gap is 1.33 eV with the supercell's settings. Unless it is said below, a deep level stays put while those edges move, so its depth changes by that edge's shift.", "At the level (+6/+5) the electron is localised on a single Mo (one with 6 O neighbours). Its energy is taken from the orbital that it fills, in the distorted cell with that orbital empty, since r²SCAN would spread it out, and moves with the conduction-band bottom from r²SCAN to HSE06. The level (+5/+4) isn't given: a further electron may well be held like the one before it, but this method can't show how deeply. It isn't known whether the defect can turn negative.", "At a charge of +6, it has 5 O at 1.81 to 1.97 Å, and one In atom has moved 1.0 Å away from it. At a charge of +5 the defect has the localised electron. 68% of its orbital is on one Mo. The Mo's 6 bonds to O, of 1.79 to 2.20 Å, change by between −0.01 and +0.08 Å.", "These energies put the crystal 79 meV per atom above its competing phases of other formulas, so it is taken as level with them, which narrows the chemical potentials' range or fixes them. From its element at 0 K, whatever else that would form, it costs 2.00 eV less.", "At a charge of +5 the defect can capture a hole from the valence-band top, which frees 1.59 eV. The atoms then move, by 1.7 amu^½ Å in mass-weighted distance, and give 0.48 eV to phonons, so the emission peaks at 1.11 eV. Of that relaxation, 0.07 eV is the correction for the cell's size, mostly for the ions' polarisation beyond it. The motion and its forces are only those within the cell. By the forces that set off that motion, the phonons' mean energy is 76 meV, and so the Huang–Rhys factor is 6.3. That makes the band 0.45 eV wide at half its height in the cold, and 0.48 eV at 300 K. The two states' parabolas cross 0.63 eV up, which is the classical barrier to capture without light. Any error in HSE06's gap passes into these energies. Stiff modes rule the phonons' mean energy, so the Huang–Rhys factor is a lower bound. The hole is taken from its band's edge, though by this method it first traps itself in this crystal, by 0.56 eV, which would lower the zero-phonon line by as much. In our tests in GaN, this method's emission peaks were 0.15 to 0.9 eV too low.", "Where Mo has a partly filled d or f shell, its levels are less sure, since r²SCAN misplaces such a shell. At a charge of +6 the correction for the cell's size is 3.0 eV. It takes the charge as a point, and hasn't been tested here at so high a charge, so what rests on that state is less sure than usual.", "These further numbers aren't settled. A state at a charge of +2 isn't counted, since this method can't put a further, loosely held electron on the same footing as the trapped first one. If it is counted, then by r²SCAN's own states, at +6, +5, +4, +3 and +2, without the trapped one, (+5/+4) lies 0.07 eV below the conduction-band bottom, (+4/+3) lies 0.01 eV below the conduction-band bottom and (+3/+2) lies 0.26 eV inside the conduction band.", "Whether a charge more negative than +4 is stable isn't known, since that turns on an energy that this method can't give.", "These numbers aren't settled, and are only for information. With the Fermi level at the valence-band top, the formation energy came out at −8.43 eV or less at a charge of +4, −6.21 eV or less at +3, −3.95 eV or less at +2, −1.66 eV or less at +1 and 0.65 eV or less at 0. A bound isn't a run's energy, but that of the next charge with a weakly bound carrier added.", "O₂ is taken as no richer than at 1000 K and 1 bar, and all else is at 0 K. With the Fermi level less than 2.12 eV above the valence-band top its energy is below zero, so it would form until it had pushed the Fermi level back. No growth is in equilibrium with so unstable a crystal. Its own atoms' chemical potentials are on average 0.08 eV higher than those that are used, and one element's may be many times that, which would shift the formation energies, but not the levels.", "The size correction reaches 3.0 eV, so the energy at a charge of +6 is less sure. Only its likeliest places were calculated, so a lower one may have been missed. Only the nearest neighbours are listed, so longer bonds may be left out."], "on_the_method": {"known_error": "This sort of defect wasn't checked systematically, but donors' levels deeper than 0.1 eV were 0.4 eV from measured ones on average, and anion vacancies' 0.6 eV; formation energies were 0.5 eV off for Schottky and Frenkel pairs, nearly all in halides, and a like calculation of neutral oxygen vacancies was 0.8 eV off."}}, "run_times": {"this_property": ["Our DFT code, r²SCAN single point (18 atoms, 75 k-points): 8 s on 4 vCPUs (Intel Xeon 6975P-C).", "Our DFT code, HSE06 single point (18 atoms, 64 k-points): 39 s on 16 vCPUs (AMD EPYC).", "Our DFT code, r²SCAN single point with band energies (18 atoms, 108 k-points, bands at 4 k-points): 12 s on 4 vCPUs (AMD EPYC).", "Our DFT code, r²SCAN DFPT Γ-point phonons, permittivity and Born charges with their ground state (18 atoms, 100 k-points, further k-points of its own for the field's response): 76 s on 16 vCPUs (AMD EPYC).", "pydefect, finite-size charge corrections, 35 runs: 2 to 6 s each on 4 vCPUs, summing to 1.8 min.", "Its runs, timed or not, include those on the perfect crystal, and any on an element, but not those behind its hull of competing phases."]}}